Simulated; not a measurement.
{"subject": "Segregation of Zr to the coincidence interface of Mo(110) with Ti-terminated TiN(111)", "series": ["Guests at the coincidence interface of Mo(110) with Ti-terminated TiN(111), in which the guest changes", "Zr at the interfaces of Mo (bcc), in which the other material or the faces that meet changes"], "method": "Plane-wave PAW r²SCAN, at a cutoff of 510 eV, with no spin–orbit coupling, zero-point energy or entropy. The periodic cell has 175 sites and one guest for every 0.98 nm² of the interface, 7.7 Å from its images. Its size is fixed, and its second interface, whose atoms are held, is 13.5 Å away across the Mo. The learned potential PET-MAD proposed forms at the interface from 43 starts. r²SCAN relaxed 11 of those forms, mostly the likeliest to be lowest. The perfect crystal, in a cell of 128 sites, was searched likewise. The starts had the guest both on sites and in holes, and an atom that it replaces goes to the perfect crystal. A guest beside a vacancy wasn't tried, and a large one may lie lower there. Nor was it tried on the sites of the TiN or inside that, where it may lie lower. Relaxations ran to 0.015 eV/Å, looser than the program's default, on 4 k-points with a Gaussian smearing of 0.25 eV. Each energy is a single point on 24 k-points, at a smearing of 0.15 eV, with a search for lower electronic states, extrapolated to no smearing. In those the program solves a few k-points and interpolates to the rest, which isn't its default, and the search's trials take a coarser mesh. The other cells' meshes are about as dense. The other methods are such single points on r²SCAN's lowest structures, scaled to their own volume of Mo: PBEsol (480 eV, lengths × 0.9932) and RPBE (480 eV, lengths × 1.008). Neighbours are an element's atoms up to 1.25 times as far as its nearest. A segregation energy is a form's energy less that of the guest's lowest form in the perfect crystal, so a negative one means that the interface binds it. Whether the guest would dissolve or precipitate isn't tested.", "known_errors": "In our tests on 6 cases at interfaces, twice the area moved the lowest segregation energy by 0.04 eV on average (8% of the mean size, and at most 0.11 eV), and the change in the work of separation by 0.07 eV on average (8% of the mean size, and at most 0.18 eV). Harder searches on other potentials found a form over 0.05 eV lower, in the bulk or at the interface, in none of 20 random cases, and on the faces in 4 of 20. None of those tests had a compound wire or SiO2. ", "lab_check": "Too few measurements could be compared to pass or fail our segregation energies at interfaces. Against the only one, a loosely measured enthalpy at Al's interface with Al₂O₃, r²SCAN bound the guest too weakly, by 57% of the measured size.", "clean_interface": {"method": "r²SCAN", "surface_cells_of_wire_and_partner": [14, 13], "angle_between_their_shortest_lattice_vectors_deg": 0.8, "wire_strain_percent": 0, "partner_principal_strains_percent": [0.2, -2.7], "wire_thickness_A": 13.5, "partner_thickness_A": 9.7, "wire_atoms_in_a_full_layer": 14, "wire_atoms_added_at_the_interface": 0, "wires_outer_layers": [{"atoms": 14, "spacing_from_the_partners_first_layer_A": 2.35}], "pairs_across_the_interface": {"Mo-N": {"shortest_A": 3.59}, "Mo-Ti": {"shortest_A": 2.71, "within_3.77_A": {"pairs_per_nm2": 51.9, "mean_A": 3.07}}}, "work_of_separation_J_m2": 5.09, "work_of_parting_one_layer_within_the_wire_J_m2": 6.05, "found_by": "learned potentials' searches over translations and the number of the wire's atoms, with the lowest forms relaxed in r²SCAN. The orientation and termination were chosen, and the interface was kept sharp."}, "in_the_perfect_crystal": [{"form": "in place of Mo", "r²SCAN": {"site_without_the_guest": {"neighbours": "14 Mo at a mean 2.91 Å", "Voronoi_volume_A3": 15.6}, "guest_to_neighbours_A": {"Mo": [2.78, 2.78, 2.78, 2.78, 2.78, 2.78, 2.78, 2.78, 3.17, 3.17, 3.17, 3.17, 3.17, 3.17]}, "guest_Voronoi_volume_A3": 16.4, "largest_move_of_the_host_A": 0.05, "guest_Bader_charge_e": 1.2, "guest_Hirshfeld_moment_muB": 0.0}, "PBEsol": {"guest_Hirshfeld_moment_muB": 0.0}, "RPBE": {"guest_Hirshfeld_moment_muB": 0.0}}], "at_the_interface": [{"form": "in place of Mo, 1.2 Å from the plane", "such_places_per_nm2": 1.02, "r²SCAN": {"site_without_the_guest": {"neighbours": "10 Mo at a mean 2.91 Å, 4 Ti at a mean 3.13 Å and 3 N at a mean 4.01 Å", "Voronoi_volume_A3": 16.5}, "guest_to_neighbours_A": {"Mo": [2.79, 2.79, 2.8, 2.81, 2.82, 2.83, 3.16, 3.19, 3.2, 3.23], "Ti": [2.83, 2.89, 3.45, 3.45], "N": [3.63, 4.15, 4.25]}, "guest_Voronoi_volume_A3": 17.5, "largest_move_of_the_host_A": 0.11, "guest_Bader_charge_e": 0.96, "guest_Hirshfeld_moment_muB": 0.0, "segregation_energy_eV": 0.12}, "PBEsol": {"guest_Hirshfeld_moment_muB": 0.0}, "RPBE": {"guest_Hirshfeld_moment_muB": 0.0}}, {"form": "in place of Mo, 1.2 Å from the plane (the roomiest site)", "such_places_per_nm2": 1.02, "r²SCAN": {"site_without_the_guest": {"neighbours": "10 Mo at a mean 2.91 Å, 3 Ti at a mean 2.97 Å and 3 N at a mean 3.97 Å", "Voronoi_volume_A3": 16.5}, "guest_to_neighbours_A": {"Mo": [2.79, 2.8, 2.81, 2.82, 2.82, 2.82, 3.17, 3.18, 3.2, 3.21], "Ti": [2.84, 2.87, 3.31], "N": [3.67, 4.11, 4.14]}, "guest_Voronoi_volume_A3": 17.4, "largest_move_of_the_host_A": 0.1, "guest_Bader_charge_e": 0.95, "guest_Hirshfeld_moment_muB": 0.0, "segregation_energy_eV": 0.13}}, {"form": "in place of Mo, 1.2 Å from the plane", "such_places_per_nm2": 1.02, "r²SCAN": {"site_without_the_guest": {"neighbours": "10 Mo at a mean 2.90 Å, 3 Ti at a mean 2.98 Å and 3 N at a mean 4.08 Å", "Voronoi_volume_A3": 16.4}, "guest_to_neighbours_A": {"Mo": [2.76, 2.78, 2.79, 2.81, 2.81, 2.83, 3.15, 3.19, 3.21, 3.24], "Ti": [2.79, 2.96, 3.3], "N": [3.6, 4.22, 4.38]}, "guest_Voronoi_volume_A3": 17.4, "largest_move_of_the_host_A": 0.12, "guest_Bader_charge_e": 0.96, "guest_Hirshfeld_moment_muB": 0.0, "segregation_energy_eV": 0.14}}, {"form": "in place of Mo, 3.4 Å from the plane", "such_places_per_nm2": 1.02, "r²SCAN": {"site_without_the_guest": {"neighbours": "14 Mo at a mean 2.90 Å", "Voronoi_volume_A3": 15.6}, "guest_to_neighbours_A": {"Mo": [2.72, 2.78, 2.78, 2.78, 2.78, 2.78, 2.8, 2.8, 3.15, 3.16, 3.17, 3.17, 3.18, 3.18]}, "guest_Voronoi_volume_A3": 16.3, "largest_move_of_the_host_A": 0.07, "guest_Bader_charge_e": 1.19, "guest_Hirshfeld_moment_muB": 0.0, "segregation_energy_eV": 0.14}}, {"form": "in place of Mo, 3.4 Å from the plane", "such_places_per_nm2": 1.02, "r²SCAN": {"site_without_the_guest": {"neighbours": "14 Mo at a mean 2.91 Å", "Voronoi_volume_A3": 15.6}, "guest_to_neighbours_A": {"Mo": [2.73, 2.78, 2.78, 2.78, 2.79, 2.79, 2.79, 2.79, 3.15, 3.16, 3.17, 3.18, 3.18, 3.18]}, "guest_Voronoi_volume_A3": 16.4, "largest_move_of_the_host_A": 0.07, "guest_Bader_charge_e": 1.18, "guest_Hirshfeld_moment_muB": 0.0, "segregation_energy_eV": 0.14}}, {"form": "in place of Mo, 3.4 Å from the plane (the tightest site)", "such_places_per_nm2": 1.02, "r²SCAN": {"site_without_the_guest": {"neighbours": "14 Mo at a mean 2.90 Å", "Voronoi_volume_A3": 15.5}, "guest_to_neighbours_A": {"Mo": [2.73, 2.77, 2.78, 2.78, 2.78, 2.78, 2.79, 2.81, 3.13, 3.16, 3.17, 3.17, 3.17, 3.18]}, "guest_Voronoi_volume_A3": 16.3, "largest_move_of_the_host_A": 0.07, "guest_Bader_charge_e": 1.19, "guest_Hirshfeld_moment_muB": 0.0, "segregation_energy_eV": 0.15}}, {"form": "in place of Mo, 1.2 Å from the plane", "such_places_per_nm2": 1.02, "r²SCAN": {"site_without_the_guest": {"neighbours": "10 Mo at a mean 2.90 Å and 3 Ti at a mean 2.94 Å", "Voronoi_volume_A3": 16.3}, "guest_to_neighbours_A": {"Mo": [2.78, 2.79, 2.8, 2.82, 2.83, 2.83, 3.17, 3.18, 3.19, 3.19], "Ti": [2.81, 2.93, 3.18], "N": [3.73, 4.03, 4.08]}, "guest_Voronoi_volume_A3": 17.3, "largest_move_of_the_host_A": 0.11, "guest_Bader_charge_e": 0.95, "guest_Hirshfeld_moment_muB": 0.0, "segregation_energy_eV": 0.15}}], "lowest_form": {"segregation_energy_eV": {"r²SCAN": 0.12, "PBEsol": 0.11, "RPBE": 0.13}, "agreement": "The methods agree on the sign. In r²SCAN, PBEsol and RPBE the guest prefers the bulk. They span 0.02 eV, or 15% of the largest."}, "cohesion": {"method": "The cell is parted between its two materials by 13 Å of vacuum, with a dipole correction, and relaxed. The change in the work of separation is the guest's energy on the faces less that in its lowest form at the interface (Rice and Wang's measure), so a positive one strengthens it and a negative one embrittles it. This is ideal brittle parting, with no plasticity, and it matters only as far as the guest gathers there. r²SCAN relaxed 2 of the potential's forms on the faces. The two materials stay joined at the cell's second interface.", "lab_check": "This sort missed its lab check, of the sign of a guest's effect on adhesion. With the guest in the lowest form that counted on either face, r²SCAN (in some cases r²SCAN+rVV10) had the right sign in 12 of 13 cases where it lowers a measured adhesion, and in 6 of 11 where it raises one (3 of 11 before we found values on oxides' faces unsound, and stopped counting them). With the guest kept on the wire's face those were 9 of 13 and 9 of 11. Most of the measurements are loose, and a bare face can be far more reactive than a real one.", "doubts": ["Some of these results are doubtful; see the notes after them."], "with_the_guest_on_the_face_of_the_wire": {"form": "in place of Mo, 0.4 Å beyond the outermost plane of the face of Mo", "r²SCAN": {"site_without_the_guest": {"neighbours": "10 Mo at a mean 2.87 Å"}, "guest_off_that_site_A": 0.36, "guest_to_neighbours_A": {"Mo": [2.83, 2.83, 2.84, 2.85, 2.94, 2.95, 3.18, 3.18, 3.3, 3.3]}, "largest_move_of_the_host_A": 0.1, "guest_Bader_charge_e": 1.08, "guest_Hirshfeld_moment_muB": 0.0, "change_in_work_function_eV": -0.08, "segregation_energy_eV": -1.07}, "PBEsol": {"guest_Hirshfeld_moment_muB": 0.0}, "RPBE": {"guest_Hirshfeld_moment_muB": 0.0}, "change_in_work_of_separation_eV_per_guest": {"r²SCAN": -1.2, "PBEsol": -1.13, "RPBE": -1.06}, "at_this_coverage": {"r²SCAN": {"J_m2": -0.2, "percent_of_the_clean_work": -3.8}}, "agreement": "The methods agree on the sign. In r²SCAN, PBEsol and RPBE it lowers the work of separation of the interface. They span 0.14 eV, or 12% of the largest."}, "with_the_guest_on_the_face_of_the_other_material": {"form": "added, 2.2 Å beyond the outermost plane of the face of TiN", "r²SCAN": {"guest_to_neighbours_A": {"Ti": [2.76, 2.76, 2.76], "N": [3.73, 3.76, 3.77]}, "largest_move_of_the_host_A": 0.05, "guest_Bader_charge_e": -0.1, "guest_Hirshfeld_moment_muB": 1.56, "change_in_work_function_eV": -0.86, "segregation_energy_eV": 0.65}, "PBEsol": {"guest_Hirshfeld_moment_muB": 1.17}, "RPBE": {"guest_Hirshfeld_moment_muB": 1.37}, "change_in_work_of_separation_eV_per_guest": {"r²SCAN": 0.53, "PBEsol": 0.97, "RPBE": 0.69}, "at_this_coverage": {"r²SCAN": {"J_m2": 0.09, "percent_of_the_clean_work": 1.7}}, "agreement": "The methods agree on the sign. In r²SCAN, PBEsol and RPBE it raises the work of this parting, which isn't the easiest. They span 0.44 eV, or 45% of the largest."}, "notes_on_the_results": {"doubts": ["In r²SCAN, PBEsol and RPBE, on the faces, the cell without the guest is magnetic, and the guest can change its moments."]}}, "structure": {"about": "The lowest form at the interface, relaxed in r²SCAN, in Å, from the guest outwards. The interface is normal to z.", "cell": [[7.276, 2.573, 0.0], [-1.819, 12.863, 0.0], [1.408, 1.398, 23.122]], "atoms": "Zr 0.00 0.00 0.00; Mo -0.89 -1.31 -2.30; Mo -2.79 0.02 -0.02; Mo -0.83 2.67 -0.04; Mo 2.81 -0.03 -0.01; Mo 0.98 1.31 -2.30; Mo 0.93 -2.67 -0.02; Ti 0.80 -1.25 2.40; Ti -0.88 1.35 2.40; Mo -1.76 1.30 -2.27; Mo 1.85 -1.30 -2.25; Mo -1.84 -2.63 -0.02; Mo 1.89 2.62 -0.05; Ti 2.12 1.33 2.37; Ti -2.18 -1.24 2.37; N 0.66 0.50 3.53; N -0.69 -2.07 3.53; N -2.30 0.49 3.54; Mo -3.51 2.62 -0.02; Mo -3.59 -1.29 -2.28; Mo 0.04 -3.87 -2.23; Mo 0.06 3.88 -2.24; Mo 3.64 -2.62 -0.01; Mo 0.05 0.00 -4.48; Ti -0.57 -3.80 2.34; Ti 0.51 3.91 2.34; Ti 3.76 -1.23 2.35; N 2.27 -2.07 3.53; Ti -3.83 1.33 2.35; N -0.90 3.06 3.54; Ti -0.77 -0.36 4.75; Ti 2.36 -3.80 2.34; N 3.63 0.50 3.53; N 2.03 3.06 3.54; Ti -2.41 3.92 2.34; Mo -2.68 3.87 -2.24; Mo -2.69 -3.87 -2.24; Mo -2.69 0.01 -4.48; Ti 2.17 -0.35 4.75; Mo -0.87 2.58 -4.48; Mo 0.97 -2.58 -4.46; Mo -0.91 -5.18 0.00; Ti 0.60 2.20 4.74; Mo 2.78 -3.87 -2.23; Mo 2.79 0.00 -4.48; Mo 2.79 3.88 -2.25; Mo 1.04 5.19 0.00; Mo -1.76 -2.57 -4.46; Mo -1.71 5.16 0.01; Mo 1.85 -5.15 0.01; Mo 1.86 2.57 -4.47; Ti 0.79 -2.93 4.74; Ti -2.34 2.20 4.74; N 0.86 -4.65 3.52; Ti -2.15 -2.93 4.74; N -3.83 3.05 3.54; N 0.72 -1.23 6.00; N -2.07 -4.64 3.52; N -0.85 1.34 6.01; Mo -3.59 2.58 -4.47; Ti 3.55 2.21 4.74; Mo 3.69 -2.57 -4.46; N 2.10 1.34 6.00; N -2.23 -1.23 6.00; N 0.52 5.63 3.54; Ti 3.72 -2.93 4.74; Ti -0.93 4.77 4.73; Mo -4.48 5.15 0.01; Mo -0.86 -5.14 -4.45; Mo 0.97 -6.43 -2.22; Mo -0.86 -1.29 -6.70; Mo 0.96 5.15 -4.46; Mo 0.96 1.29 -6.71; N 3.78 -4.65 3.53; Ti -0.92 6.49 2.33; Ti 2.00 4.77 4.73; Mo -1.77 5.15 -4.45; Mo -1.77 -6.44 -2.21; Mo 1.87 -5.14 -4.45; Mo -1.77 1.29 -6.71; Mo 1.88 6.44 -2.22; Mo 1.87 -1.29 -6.69; N -2.40 5.64 3.53; Ti -2.01 -6.37 2.33; N -0.66 -3.80 5.99; N 3.67 -1.23 5.99; Ti 1.97 6.49 2.33; N 0.56 3.92 6.00; Ti -0.62 -5.51 4.73; Ti 0.65 0.47 7.25; N 2.28 -3.80 5.99; N -2.36 3.92 6.00; Ti -0.74 -2.10 7.25; Ti -2.29 0.47 7.26; Ti 2.31 -5.51 4.73; Mo -3.58 -1.29 -6.70; Mo 0.05 -3.86 -6.68; Mo 0.05 3.86 -6.70; Ti -3.86 4.78 4.73; Ti 2.21 -2.10 7.25; Ti -0.87 3.05 7.26; N 3.49 3.91 6.00; Ti 3.59 0.47 7.25; Ti 2.06 3.05 7.26; Mo -2.68 -3.86 -6.69; Mo -2.69 3.86 -6.70; Mo 2.78 -3.86 -6.68; Mo 2.78 3.86 -6.71; N -0.83 -0.39 8.47; Ti 0.83 -4.66 7.25; N 2.12 -0.39 8.47; N 0.58 2.19 8.46; Ti -2.12 -4.66 7.25; N -0.94 6.49 5.99; Mo 0.06 0.01 -8.93; N -2.05 -6.37 5.99; N 0.77 -2.95 8.46; N -2.34 2.19 8.46; N 1.99 6.49 5.99; Ti 0.55 5.63 7.26; N -2.20 -2.96 8.46; Mo -2.68 -7.72 -4.45; Mo 0.98 -2.57 -8.89; Mo 0.96 -6.43 -6.68; Mo -2.67 0.01 -8.94; Mo -0.87 2.57 -8.94; Mo 2.80 0.00 -8.92; Ti 3.78 -4.66 7.26; N 3.51 2.18 8.47; Mo -1.75 -2.57 -8.91; Mo -1.77 -6.43 -6.68; Mo 1.86 6.43 -6.69; Mo 1.87 2.58 -8.94; Ti -2.38 5.64 7.26; N 3.73 -2.95 8.45; Ti 0.63 -1.23 9.63; N -0.90 4.78 8.45; Ti -0.92 1.33 9.66; Ti 3.48 5.63 7.26; N 2.02 4.77 8.45; Ti 2.00 1.33 9.65; Mo -3.60 2.57 -8.93; Ti -2.33 -1.24 9.64; N -0.60 -5.51 8.45; Mo -0.86 -5.15 -8.88; Mo 0.95 5.14 -8.92; Ti 3.61 -1.22 9.63; N 2.34 -5.51 8.45; Ti -0.69 -3.79 9.62; Ti 0.56 3.92 9.66; Mo 1.86 -5.15 -8.88; Mo -1.78 5.14 -8.91; N -3.82 4.78 8.45; Ti 2.29 -3.78 9.63; Ti -2.34 3.92 9.65; Mo -3.58 -5.15 -8.88; Ti 3.45 3.91 9.66; Mo -0.79 -1.25 -11.12; Mo 1.00 1.31 -11.14; Mo 1.94 -1.25 -11.12; Mo -1.76 1.29 -11.15; Ti -0.89 6.50 9.64; Ti -2.02 -6.35 9.63; Mo -3.53 -1.25 -11.13; Mo 0.10 -3.85 -11.13; Mo -0.01 3.84 -11.14; Ti 2.03 6.50 9.65; Mo -2.62 -3.83 -11.13; Mo -2.69 -7.72 -8.90; Mo -2.76 3.83 -11.13; Mo 2.81 -3.87 -11.12; Mo -4.53 1.28 -11.15; Mo 0.91 -6.47 -11.09; Mo 1.79 6.39 -11.11; Mo -1.78 -6.46 -11.10"}, "run_times": ["relaxations with the learned potential PET-MAD, which propose the guest's sites, 3 runs (128 to 175 atoms): 69 to 200 s each on 16 vCPUs (AMD EPYC, Intel Xeon).", "r²SCAN relaxation, 17 runs (128 to 175 atoms): 151 to 4,467 s each on 8 vCPUs (AMD EPYC, AMD EPYC 9755, Intel Xeon).", "r²SCAN single point, with a search for lower electronic states, in the DFT code, 3 runs (128 to 175 atoms): 35 to 68 s each on one H200.", "r²SCAN single point, with a search for lower electronic states, in the DFT code, 4 runs (128 to 176 atoms): 36 to 244 s each on one H100.", "PBEsol stresses of the perfect crystal, for its lattice, in the DFT code (1 atoms): 5 s on 16 vCPUs (AMD EPYC).", "PBEsol single point, with a search for lower electronic states, in the DFT code, 5 runs (128 to 176 atoms): 28 to 105 s each on one H100.", "PBEsol single point, with a search for lower electronic states, in the DFT code, 2 runs (128 to 175 atoms): 269 to 1,366 s each on 16 vCPUs (AMD EPYC, Intel Xeon).", "RPBE stresses of the perfect crystal, for its lattice, in the DFT code (1 atoms): 4 s on 16 vCPUs (AMD EPYC).", "RPBE single point, with a search for lower electronic states, in the DFT code, 4 runs (128 to 176 atoms): 24 to 116 s each on one H100.", "RPBE single point, with a search for lower electronic states, in the DFT code, 2 runs (128 to 175 atoms): 164 to 1,441 s each on 16 vCPUs (AMD EPYC, Intel Xeon).", "r²SCAN single point, with a search for lower electronic states, in the DFT code, 7 runs (175 atoms): 1,024 to 2,759 s each on 16 vCPUs (AMD EPYC, Intel Xeon).", "r²SCAN relaxation (175 atoms): 43 s on one H200.", "r²SCAN relaxation, 4 runs (175 to 176 atoms): 42 to 49 s each on one H100.", "RPBE single point, with a search for lower electronic states, in the DFT code (175 atoms): 37 s on one H200."]}